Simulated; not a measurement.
{"formula": "BaCaAuZn", "space_group": "Amm2", "property": "Mössbauer parameters", "of": {"nucleus": "197Au"}, "method": {"name": "r²SCAN", "program": "dft", "known_error": "Those of linear gold(I) were 11 to 38% too small, and those of square-planar gold(III) up to 1.9 mm/s off, most of all where the measured one is near zero."}, "notes": ["Spin–orbit coupling is left out, which can move the gradients at and beside Au. In our tests it moved some heavy elements' by next to nothing, and Bi's in Bi₂Se₃ by over half.", "The line was fitted to shifts from −1.47 to +2.45 mm/s, so one outside that range may be further off."], "structure": {"cell": {"a": 4.48, "b": 4.495, "c": 12.148}, "sites": [["Ba", "2a", 0, 0, 0], ["Ca", "2b", 0.5, 0, 0.2823], ["Au", "2a", 0, 0, 0.7198], ["Zn", "2b", 0.5, 0, 0.6038]], "relaxed_in": "r²SCAN", "starting_structure": "a calculated one from the Alexandria database"}, "values": {"sites": {"Au": {"isomer_shift_mm_per_s": null, "quadrupole_splitting_mm_per_s": -1.85, "Vzz_1e21_V_per_m2": -17.4, "asymmetry": 0.06, "Vzz_axis": "along a"}}}, "ground_state": {"method": "r²SCAN", "program": "dft", "energy_above_hull_meV_per_atom": 62, "magnetic_order": "none"}, "notes_on_the_results": {"notes": ["The parameters are for atoms at rest. Velocities are for the γ ray of 77.3 keV. The splitting has the sign of eQVzz, for the ground level's tabulated quadrupole moment Q of +547 mb (Stone, IAEA, INDC(NDS)-0833, 2021).", "At Au the isomer shift comes out as +6.06 mm/s.", "By Löwdin's projections in the DFT code, Au's d orbitals hold 9.72 electrons, and dxy + dx²−y² − (dxz + dyz)/2 − dz² is +0.01, with z along the axis of Vzz. These counts move charge from anions to cations, so they compare only between sites with like neighbours, and to about 0.03 electron. A positive imbalance makes Vzz more positive, but uneven p orbitals, which aren't counted, often outweigh it.", "The isomer shift is against a source in Pt, from the density at the nucleus by a straight line that is fitted to the measured shifts of 12 sites. It misses those by nearly a fifth of their range, so the shift isn't given as a value."]}, "run_times": {"this_property": ["r²SCAN single point with electric field gradients (4 atoms, 8,400 k-points): 97 s on 16 vCPUs (Intel Xeon).", "r²SCAN single point with electric field gradients on a coarser k-mesh as a check (4 atoms, 3,234 k-points): 2.7 min on 4 vCPUs (Intel Xeon).", "r²SCAN single point (4 atoms, 1,760 k-points): 65 s on 4 vCPUs (AMD EPYC).", "Together these used 41 vCPU-minutes."]}}